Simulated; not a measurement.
{"film": "organosilicate glass (SiCOH) with one methyl group to three Si", "gas": "Kr", "method": "Plane-wave PAW DFT in VASP 6.6.1, at Γ, in fixed periodic cells with one neutral molecule or atom of the gas. The learned potential PET-MAD-S 1.6, with D3, proposed the sites and paths, and chose the optimiser's steps. Any structure here was then relaxed on r²SCAN+rVV10's own forces, with a cutoff of 400 eV and VASP's standard PAW datasets for most non-metals. Those settings also gave the vibrations, and leave multiple bonds such as N₂'s about 1% too long. Energies are single points at those structures, with more accurate datasets and a cutoff of 600 eV, in r²SCAN+rVV10, rev-vdW-DF2, PBE0-D3(BJ) and r²SCAN. The last lacks long-range dispersion, and any of them may prefer another site or path than the first's. Spin is assumed to be absent. Energies have no zero-point or thermal term, unless they say so.", "cells": "The film is modelled by 5 periodic cells, with no surface, which were chosen from 12 for a low energy and a wide gap. Each was built from chosen groups, with no dangling bond, by Wooten, Winer and Weaire's bond switching on our own rough springs, at a chosen 1.72 g/cm³, so its chemistry is assumed, and a deposited film has more defects. The learned potential PET-MAD-S 1.6 then relaxed each, with or without a brief anneal, and kept whichever of 60 or more local disturbances lowered it, and r²SCAN+rVV10 relaxed it to zero stress. This case tried 5 of them, with their atoms relaxed again in VASP.", "check_against_measurements": "This case has no verdict of its own. r²SCAN+rVV10's medians, with zero-point energy, were compared with measurements by marks that were set beforehand. For He, Ne, H₂, O₂, Ar and N₂ in plain, melt-quenched amorphous SiO₂ they're 0.07 eV from silica glass's heats of solution on average, and five bind too strongly. That passes the mark of 0.1 eV, but is 64% of their mean size, so it shows little more than that they're small. SiO₂ of ordinary density that was built by bond switching does the same.", "known_errors": "These are in r²SCAN+rVV10, with percentages of the values' mean size. A case's cells scatter by 0.12 eV (33%) on average, as a standard deviation, so a median of five is itself rough. In cells of 22 films, nearly all of light elements, eight k-points, relaxing at the final settings, or single points in a second code (our DFT code) each moved the value by at most 0.006 eV (under 2%) on average, as did eight copies of the cell with one molecule, in the learned potential. A harder search from another seed found a site more than 0.05 eV lower in 1 of 30 cells, by 0.38 eV (57% of that one).", "film_alone": {"atoms_in_a_cell": {"Si": 30, "C": 10, "O": 55, "H": 30}, "density_g_per_cm3": 1.81, "median_gap_at_Γ_eV": {"r²SCAN+rVV10": 6.2, "rev-vdW-DF2": 5.37, "PBE0-D3(BJ)": 8.0, "r²SCAN": 6.34}}, "definitions": "A cell's energy of solution is that of moving one molecule or atom from the vacuum to the lowest site found in that cell, and is negative where it binds. The gas has to stay whole, with no new covalent bond, though it may bind to a metal's ion, and H₂O, NH₃, HF and H₂ to any cation. The potential relaxed it from dozens of starts in each cell, and r²SCAN+rVV10 from the lowest few of those. A real film also has rare sites that cells so small lack, which could hold the first of a gas more tightly. The gas's vibrations are harmonic, with the film held. One whose force constant is negative or under 0.05 eV/Å² is listed as soft, and is raised to that wherever it's used. The film's strain energy is that of its atoms as they stand, with the gas taken away, minus the relaxed film's. Two of the film's atoms count as bonded up to 0.33 Å beyond their covalent radii's sum, but not a metal to a metal, Si or Ge, nor two cations that only share an edge. A bond is listed as broken or made only if their distance also changes by more than 0.5 Å.", "cells_with_a_value": 5, "median_energy_of_solution_eV": {"r²SCAN+rVV10": -0.26, "rev-vdW-DF2": -0.24, "PBE0-D3(BJ)": -0.25, "r²SCAN": -0.05}, "methods_with_dispersion_agree": {"on_the_sign": true, "spread_eV": 0.02, "as_a_percent_of_r²SCAN+rVV10's": 8}, "r²SCAN+rVV10's_median_with_the_gas's_zero-point_energy_eV": -0.25, "by_cell": {"cell 1": {"energy_above_the_free_gas_eV": {"r²SCAN+rVV10": -0.22, "rev-vdW-DF2": -0.2, "PBE0-D3(BJ)": -0.23, "r²SCAN": -0.04}, "r²SCAN+rVV10": {"zero-point_energy_above_the_free_gas's_eV": 0.01, "gas's_wavenumbers_per_cm": [20, 40, 60], "nearest_contacts_Å": "Kr···H 2.92, Kr···H 3.26, Kr···H 3.29, Kr···O 3.33, Kr···O 3.41, Kr···H 3.42", "gas's_Bader_charge": 0.01, "from_its_centre_to_the_untouched_film's_nearest_atom_Å": 2.62, "film's_largest_move_Å": "H 0.37", "film's_strain_energy_eV": 0.01, "film's_bonds_changed": "none", "film's_atoms_within_4_Å_of_that_centre": "H 2.02 -1.88 0.97; H 2.75 1.68 -0.48; H -0.64 2.76 1.67; O -2.18 2.32 -0.98; O -0.05 -2.62 -2.18; H 0.32 -2.36 2.44; H -0.38 -1.02 3.35; H -2.19 1.96 1.97; H 1.16 -3.36 0.55; O -3.27 0.02 -1.62; C 2.15 -2.94 0.74; O -2.57 -2.48 -1.26; C -1.72 2.92 1.72; H 2.12 2.75 -1.75; C 2.70 2.72 -0.82; H 2.15 3.30 -0.07; Si -2.96 1.51 -2.14; C 0.07 -2.01 3.45"}}, "cell 2": {"energy_above_the_free_gas_eV": {"r²SCAN+rVV10": -0.26, "rev-vdW-DF2": -0.24, "PBE0-D3(BJ)": -0.25, "r²SCAN": -0.05}, "r²SCAN+rVV10": {"zero-point_energy_above_the_free_gas's_eV": 0.01, "gas's_wavenumbers_per_cm": [30, 40, 50], "nearest_contacts_Å": "Kr···H 2.87, Kr···H 3.16, Kr···H 3.23, Kr···H 3.25, Kr···O 3.40, Kr···O 3.46", "gas's_Bader_charge": 0.01, "from_its_centre_to_the_untouched_film's_nearest_atom_Å": 2.65, "film's_largest_move_Å": "H 0.28", "film's_strain_energy_eV": 0.01, "film's_bonds_changed": "none", "film's_atoms_within_4_Å_of_that_centre": "H -0.58 2.05 -1.92; H 1.35 -1.10 2.64; H 2.68 -0.28 1.79; H -0.17 3.19 0.59; O 0.36 -2.98 -1.60; O -2.64 -1.22 1.87; H 2.15 -0.69 -2.75; C 2.43 -1.11 2.46; O -1.43 0.59 3.34; O 2.14 -3.02 0.37; O -1.82 -1.91 -2.64; O -3.36 -1.64 -0.54; C -1.41 2.58 -2.40; H 0.59 3.70 -0.92; O -3.13 0.32 -2.29; C 0.58 3.86 0.16; H 1.56 3.58 0.56; H 3.55 -0.71 -1.66"}}, "cell 3": {"energy_above_the_free_gas_eV": {"r²SCAN+rVV10": -0.28, "rev-vdW-DF2": -0.28, "PBE0-D3(BJ)": -0.29, "r²SCAN": -0.09}, "r²SCAN+rVV10": {"zero-point_energy_above_the_free_gas's_eV": 0.01, "gas's_wavenumbers_per_cm": [30, 30, 40], "nearest_contacts_Å": "Kr···H 3.25, Kr···H 3.55, Kr···O 3.60, Kr···O 3.61, Kr···O 3.66, Kr···O 3.67", "gas's_Bader_charge": 0.01, "from_its_centre_to_the_untouched_film's_nearest_atom_Å": 3.23, "film's_largest_move_Å": "H 0.04", "film's_strain_energy_eV": 0.0, "film's_bonds_changed": "none", "film's_atoms_within_4_Å_of_that_centre": "H -0.35 2.01 -2.53; H -2.08 1.73 -2.30; O -2.97 -1.36 -1.52; O -1.90 1.77 2.51; O -2.01 -3.05 0.26; O 2.08 -2.80 -1.14; O 3.59 -0.71 -0.45; O -3.51 -1.06 1.08; H 1.13 0.61 -3.65; C -1.32 2.00 -3.04; Si -3.27 -2.12 -0.12; H -0.23 3.73 1.39"}}, "cell 4": {"energy_above_the_free_gas_eV": {"r²SCAN+rVV10": -0.31, "rev-vdW-DF2": -0.32, "PBE0-D3(BJ)": -0.33, "r²SCAN": -0.1}, "r²SCAN+rVV10": {"zero-point_energy_above_the_free_gas's_eV": 0.0, "gas's_wavenumbers_per_cm": [20, 30, 30], "nearest_contacts_Å": "Kr···H 3.28, Kr···H 3.43, Kr···H 3.58, Kr···O 3.61, Kr···O 3.68, Kr···O 3.70", "gas's_Bader_charge": 0.01, "from_its_centre_to_the_untouched_film's_nearest_atom_Å": 3.22, "film's_largest_move_Å": "H 0.07", "film's_strain_energy_eV": 0.0, "film's_bonds_changed": "none", "film's_atoms_within_4_Å_of_that_centre": "H -0.36 2.65 1.90; H 2.95 -0.29 -1.73; H 0.82 -2.51 2.42; O 0.91 -1.42 -3.19; O -3.62 -0.50 -0.47; O -1.71 1.50 -2.92; O -2.41 -2.83 0.04; O 1.44 1.21 -3.34; O -3.18 -1.23 2.01; Si -3.52 -1.79 0.52; H 0.80 -3.74 1.14"}}, "cell 5": {"energy_above_the_free_gas_eV": {"r²SCAN+rVV10": -0.25, "rev-vdW-DF2": -0.24, "PBE0-D3(BJ)": -0.25, "r²SCAN": -0.04}, "r²SCAN+rVV10": {"zero-point_energy_above_the_free_gas's_eV": 0.01, "gas's_wavenumbers_per_cm": [20, 40, 50], "nearest_contacts_Å": "Kr···H 3.02, Kr···H 3.02, Kr···H 3.14, Kr···H 3.21, Kr···H 3.27, Kr···H 3.47", "gas's_Bader_charge": 0.01, "from_its_centre_to_the_untouched_film's_nearest_atom_Å": 2.74, "film's_largest_move_Å": "H 0.44", "film's_strain_energy_eV": 0.02, "film's_bonds_changed": "none", "film's_atoms_within_4_Å_of_that_centre": "H 2.93 0.44 0.57; H -3.02 -0.07 -0.03; H -1.86 0.22 -2.53; H 1.16 2.70 1.28; H -2.23 -2.30 0.66; H 3.27 -1.15 -0.14; H -0.98 -1.19 -3.15; O 0.83 -0.55 3.39; H -1.54 -3.21 -0.68; O 1.30 0.83 -3.32; C -1.40 -0.22 -3.42; O -2.30 1.50 2.49; C 3.73 -0.21 0.19; O -1.56 -1.65 3.00; O 0.65 -2.98 2.36; C -3.84 0.58 0.28; Si -0.02 -1.94 3.39; C -2.24 -3.27 0.17"}}}, "run_times": ["r²SCAN+rVV10 relaxation and vibrations of the free gas, in VASP (1 atoms): 47 s on 16 vCPUs (AMD EPYC).", "single points in r²SCAN+rVV10, then rev-vdW-DF2, then r²SCAN, then PBE0-D3(BJ), in VASP, 16 runs (1 to 126 atoms): 177 to 2,076 s each on 16 vCPUs (AMD EPYC, Intel Xeon).", "r²SCAN+rVV10 relaxation of the film alone, in VASP, 10 runs (125 atoms): 247 to 1,002 s each on 16 vCPUs (AMD EPYC, Intel Xeon).", "the search for sites and paths with the learned potential PET-MAD-S 1.6, 5 runs (126 atoms): 2,366 to 5,123 s each on 16 vCPUs (AMD EPYC).", "r²SCAN+rVV10 relaxation of the gas at a site, in VASP, 19 runs (126 atoms): 147 to 684 s each on 16 vCPUs (AMD EPYC, Intel Xeon).", "r²SCAN+rVV10 search for the saddle at a top, in VASP, 29 runs (126 atoms): 328 to 2,656 s each on 16 vCPUs (AMD EPYC, Intel Xeon).", "r²SCAN+rVV10 relaxations from both sides of the highest top, in VASP, 5 runs (126 atoms): 1,376 to 2,273 s each on 16 vCPUs (AMD EPYC, Intel Xeon).", "single points in r²SCAN+rVV10, in VASP, 10 runs (125 atoms): 216 to 521 s each on 16 vCPUs (AMD EPYC, Intel Xeon).", "r²SCAN+rVV10 vibrations of the gas in the held film, in VASP, 10 runs (126 atoms): 371 to 751 s each on 16 vCPUs (AMD EPYC, Intel Xeon)."]}